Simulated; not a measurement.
{"formula": "CrF5", "space_group": "C2/c", "property": "orbital make-up of the electronic states", "method": {"name": "r²SCAN+U+rVV10 (U = 1 eV on Cr), with Löwdin's projections of the states", "program": "our DFT code", "known_error": "In our tests on eleven compounds of Cr to Ni, VASP's U, which acts on other orbitals than our DFT code's, gave the d states 1 to 9 points more of the valence edge, in one made the lowest empty state another band's, and moved the d states' centre up by up to 0.4 eV and the anion's p down by up to 0.6 in the five where those were compared, while another choice of orbitals often changes a share by 10 to 60% of itself."}, "notes": ["Our DFT code projects the states on free atoms' orbitals, made orthogonal by Löwdin's method, and our own script averages over energy, so counts and shares are approximate.", "A shell's centre is the mean energy of the middle 80% of its filled states, over all its element's atoms, and its marks are the means around their 10% and 90% points. Its count includes its share of the bonds, so a formally empty shell has one too.", "What a shell has below the lowest energy that is counted, as in the 2s bands of N, O and F, is left out, so its count can be short.", "Energies are from the valence-band top, and states are counted down to −12 eV. A shell may have gaps between its marks, so its centre is a mean and needn't be a level. Weight in a distant band can pull a mark far out, and the centre too.", "The U lowers the filled states of the shell that it acts on and raises the empty ones, so these figures depend on its size.", "The shares of the highest filled and the lowest empty state are means over any states that are degenerate with them. Those within 0.3 eV can differ, since a flatter band nearby can outweigh that state.", "The rest of the states lies in shells that aren't named, such as most elements' outer s, or in no orbital, as between the atoms. Most metals' empty p shells aren't projected on, so their neighbours' counts and shares take in part of that weight.", "The remaining notes are on the crystal's structure and ground state.", "In our tests on five chlorides and bromides, the gap in r²SCAN with a U was up to 1.5 eV too narrow. We have tested no fluoride, whose gap may be several eV too narrow.", "r²SCAN+U+rVV10 can choose the wrong magnetic order, or give one to a crystal that really has none."], "caution": "The crystal's structure or ground state is in some doubt; see the notes after the results.", "values": {"filled_shells": {"Cr 3d": {"electrons_per_atom": 3.6, "centre_eV": -4.39, "lower_mark_eV": -5.8, "upper_mark_eV": -0.9}, "F 2p": {"electrons_per_atom": 5.4, "centre_eV": -3.06, "lower_mark_eV": -5.3, "upper_mark_eV": -1.5}}, "shares_within_0.3_eV_of_the_valence_band_top_percent": {"F 2p": 54, "Cr 3d": 43, "the rest": 3}, "shares_within_0.3_eV_of_the_conduction_band_bottom_percent": {"Cr 3d": 59, "F 2p": 37, "the rest": 4}, "shares_of_the_highest_filled_state_percent": {"F 2p": 60, "Cr 3d": 38, "the rest": 2}, "shares_of_the_lowest_empty_state_percent": {"Cr 3d": 62, "F 2p": 35, "the rest": 2}, "other_spins_edge_below_the_valence_band_top_eV": 1.2, "other_spins_edge_above_the_conduction_band_bottom_eV": 0.87, "top_and_bottom_have_opposite_spins": false}, "structure": {"cell": {"a": 4.994, "b": 8.975, "c": 6.844, "beta": 109.12}, "sites": [["Cr", "4c", 0.25, 0.25, 0], ["F", "4e", 0, 0.6723, 0.25], ["F", "8f", 0.0254, 0.1551, 0.4561], ["F", "8f", 0.1781, 0.4, 0.1317]], "relaxed_in": "r²SCAN+U+rVV10 (U = 1 eV on Cr)", "starting_structure": "a calculated one from the Materials Project"}, "ground_state": {"method": "r²SCAN+U+rVV10", "program": "our DFT code", "energy_above_hull_meV_per_atom": 57, "magnetic_order": "ferromagnetic", "kind_of_order_is_decided_in_this_method": false}, "notes_on_the_results": {"notes": ["The remaining notes are on the crystal's structure and ground state.", "The crystal's relaxation began in space group P2_1/c with 24 atoms in the primitive cell, and ended within 0.03 Å of the higher symmetry of space group C2/c.", "The crystal lies 57 meV per atom above another structure of this formula, one from the Materials Project in space group Pbcm.", "The magnetic order is undecided, since the lowest states are too close to rank with confidence.", "The gap depends on the order: in r²SCAN+U+rVV10 and on the same k-points, another state, with opposed spins and no net moment, has a gap that is 0.08 eV wider.", "The electrons with a U may settle in several states, and this is the lowest that a search found in this cell."]}, "run_times": {"this_property": ["Our DFT code, r²SCAN+U+rVV10 single point with density of states (24 atoms, 120 k-points, 756-point k-mesh for the density of states, spin-polarised): 70 s on 16 vCPUs (AMD EPYC)."]}}